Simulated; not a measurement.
{"formula": "FeRuS2", "space_group": "P-4m2", "property": "orbital make-up of the electronic states", "method": {"name": "r²SCAN+rVV10, with Löwdin's projections of the states", "program": "our DFT code", "known_error": "In our tests on 61 crystals, our DFT code and VASP agreed within 0.05 eV on a centre and 1 point on a share nine times in ten, but another choice of orbitals often changes a share by 10 to 60% of itself, and typically moves a centre by 0.1 eV, or by 0.3 for an early metal's d and 0.7 for a metal's p."}, "notes": ["Our DFT code projects the states on free atoms' orbitals, made orthogonal by Löwdin's method, and our own script averages over energy, so counts and shares are approximate.", "A shell's centre is the mean energy of the middle 80% of its filled states, over all its element's atoms, and its marks are the means around their 10% and 90% points. Its count includes its share of the bonds, so a formally empty shell has one too.", "Energies are from the Fermi level, and states are counted down to −12 eV, or −17 for S 3p. A shell may have gaps between its marks, so its centre is a mean and needn't be a level. Weight in a distant band can pull a mark far out, and the centre too.", "Densities of states are of both spins, and are converged to about 5%, except beside narrow peaks and in dips. Those at the Fermi level are averaged over about 0.1 eV, so beside a steep edge they take in its tail.", "The rest of the states lies in shells that aren't named, such as most elements' outer s, or in no orbital, as between the atoms. Most metals' empty p shells aren't projected on, so their neighbours' counts and shares take in part of that weight.", "The remaining notes are on the crystal's structure and ground state.", "r²SCAN+rVV10 can give a metal moments that are too large, or that the real one lacks, and can choose the wrong order.", "r²SCAN puts the magnetic metals Cr, Fe and Co too low in energy beside many of their compounds, so this crystal's energy above the hull may be too high."], "caution": "The crystal's structure or ground state is in some doubt; see the notes after the results.", "structure": {"cell": {"a": 3.779, "c": 4.896}, "sites": [["Fe", "1a", 0, 0, 0], ["Ru", "1b", 0.5, 0.5, 0], ["S", "2g", 0, 0.5, 0.2572]], "relaxed_in": "r²SCAN+rVV10", "starting_structure": "a calculated one from the Alexandria database"}, "values": {"filled_shells": {"Fe 3d": {"electrons_per_atom": 6.7, "centre_eV": -2.93, "lower_mark_eV": -5.7, "upper_mark_eV": -0.9}, "Ru 4d": {"electrons_per_atom": 7.2, "centre_eV": -3.34, "lower_mark_eV": -6.5, "upper_mark_eV": -0.9}, "S 3p": {"electrons_per_atom": 4.3, "centre_eV": -5.41, "lower_mark_eV": -7.0, "upper_mark_eV": -2.2}}, "states_at_the_fermi_level_per_eV_per_atom": 0.08, "shares_at_the_fermi_level_percent": {"Ru 4d": 36, "Fe 3d": 34, "S 3p": 23, "the rest": 7}, "states_at_the_fermi_level_per_eV_per_atom_of_its_element": {"Fe 3d": 0.11, "Ru 4d": 0.12, "S 3p": 0.036}}, "ground_state": {"method": "r²SCAN+rVV10", "program": "our DFT code", "energy_above_hull_meV_per_atom": 190, "magnetic_order": "antiferromagnetic"}, "notes_on_the_results": {"notes": ["Within 1.5 eV of the Fermi level the density of states, per eV and atom and averaged over about 0.1 eV, is highest (1.30) at −1.00 eV. It stays above half of that from −2.28 to −0.68 eV, which reaches beyond those 1.5 eV. Within 1.5 eV of the Fermi level it is lowest (0.049) at −0.05 eV.", "The remaining notes are on the crystal's structure and ground state.", "The ground state's bands, in r²SCAN+rVV10, touch or overlap only slightly, and that functional can close a real gap."]}, "run_times": {"this_property": ["Our DFT code, r²SCAN+rVV10 single point with density of states (8 atoms, 7×7×7 k-mesh, 2,016-point k-mesh for the density of states, spin-polarised): 42 s on 16 vCPUs (AMD EPYC)."]}}